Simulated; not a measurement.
{"formula": "Ba2MgAu4Si3", "space_group": "P-4m2", "property": "electric field gradients and quadrupole couplings", "method": {"name": "r²SCAN", "program": "dft", "known_error": "In our tests on 74 crystals, 83 quadrupole couplings of various elements lay typically 10% from the measured ones, and within 25% four times in five, though small ones can be far off."}, "notes": ["Spin–orbit coupling is left out, which can move the gradients at and beside Au. In our tests it moved some heavy elements' by next to nothing, and Bi's in Bi₂Se₃ by over half."], "caution": "Some of these results are doubtful; see the notes after them.", "values": {"sites": null}, "structure": {"cell": {"a": 4.555, "c": 10.559}, "sites": [["Ba", "2g", 0, 0.5, 0.2561], ["Mg", "1a", 0, 0, 0], ["Au", "1c", 0.5, 0.5, 0.5], ["Au", "1d", 0, 0, 0.5], ["Au", "2g", 0, 0.5, 0.8681], ["Si", "1b", 0.5, 0.5, 0], ["Si", "2g", 0, 0.5, 0.6232]], "relaxed_in": "r²SCAN", "starting_structure": "a calculated one from the Alexandria database"}, "ground_state": {"method": "r²SCAN", "program": "dft", "energy_above_hull_meV_per_atom": 67, "magnetic_order": "none"}, "notes_on_the_results": {"notes": ["The gradients are for atoms at rest. Vzz is the tensor's principal value of largest size, in 10²¹ V/m², and η its asymmetry. C_Q is the size of eQVzz/h, for ¹⁹⁷Au, which has spin 3/2 and Q = +547 mb (Stone, IAEA, INDC(NDS)-0833, 2021). A site's number counts its element's sites in the structure's order. None is given as a value, since a gradient at Au didn't settle.", "At Au1, Vzz = −0.28 along c and η = 0, so ¹⁹⁷Au has C_Q = 3.69 MHz and its NQR line at 1.84 MHz. A coarser mesh of k-points changes it by 19%.", "The gradient at Au2 didn't settle, since its Vzz of about −0.41 changes by 0.24 on a coarser mesh of k-points.", "At Au3, Vzz = +32.9 at right angles to c and η = 0.09, so ¹⁹⁷Au has C_Q = 435 MHz and its NQR line at 218 MHz.", "By Löwdin's projections, Au1's d orbitals hold 9.58 electrons, and dxy + dx²−y² − (dxz + dyz)/2 − dz² is +0.01, with z along the axis of Vzz; Au3's d orbitals hold 9.63 electrons, and dxy + dx²−y² − (dxz + dyz)/2 − dz² is −0.04, with z along the axis of Vzz. These counts move charge from anions to cations, so they compare only between sites with like neighbours, and to about 0.03 electron. A positive imbalance makes Vzz more positive, but uneven p orbitals, which aren't counted, often outweigh it.", "Vzz at other sites: Ba −4.03, Mg +1.48, Si1 −0.71, Si2 −0.86.", "At another element's site that isn't called unsure, a coarser mesh of k-points may change the gradient by up to a quarter, or by 0.04 × 10²¹ V/m² where it is small."]}, "run_times": {"this_property": ["r²SCAN single point with electric field gradients (10 atoms, 1,800 k-points, 800 eV cutoff): 77 s on 16 vCPUs (AMD EPYC).", "r²SCAN single point with electric field gradients (10 atoms, 800 k-points, 800 eV cutoff): 1.9 min on 4 vCPUs (AMD EPYC).", "r²SCAN single point (10 atoms, 384 k-points): 33 s on 4 vCPUs (AMD EPYC).", "Together these used 30 vCPU-minutes."]}}